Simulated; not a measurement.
{"formula": "AgAuGa2O4", "space_group": "P-6m2", "property": "elastic stiffness", "method": {"name": "r²SCAN, from the stresses under strains of about 2% with the atoms relaxed, at 0 K", "program": "dft", "known_error": "In our tests of r²SCAN on semiconductors and insulators without moments, the bulk modulus was typically 6% from the measured one (167 crystals), and the shear modulus 4%, mostly too high (57)."}, "notes": ["The constants are the independent ones, in Voigt's notation, with x along a and y in the plane of a and b.", "The first three moduli are a polycrystal's, as Hill's means of Reuss's and Voigt's bounds, and they give the sound speeds and the Debye temperature. The hydrostatic bulk modulus is a single crystal's, in the limit of zero pressure. The minimum conductivity is Cahill's estimate of what vibrations alone would carry in the same solid fully disordered, at high temperature, and isn't the crystal's.", "An elastically stable crystal can still have unstable vibrations.", "The values leave out spin–orbit coupling.", "The remaining notes are on the crystal's structure and ground state.", "r²SCAN puts Cu's and Ag's filled d levels too high, so such a compound's gap is typically 0.8 to 1.5 eV too narrow, and can close."], "caution": "Some of these results are doubtful; see the notes after them.", "values": {"bulk_modulus_GPa": 169, "shear_modulus_GPa": 52.6, "young_modulus_GPa": 143, "poisson_ratio": 0.36, "elastically_stable": true, "elastic_constants_GPa": {"C11": 263, "C12": 99.8, "C13": 95.3, "C33": 457, "C44": 18.2}, "density_g_per_cm3": 8.79, "hydrostatic_bulk_modulus_GPa": 165, "bulk_modulus_bounds_GPa": [165, 174], "shear_modulus_bounds_GPa": [35.4, 69.7], "universal_anisotropy_index": 4.9, "bulk_over_shear_modulus": 3.22, "young_moduli_along_x_y_z_GPa": [217, 217, 407], "linear_compressibilities_along_x_y_z_per_TPa": [2.45, 2.45, 1.17], "longitudinal_sound_speed_km_per_s": 5.22, "transverse_sound_speed_km_per_s": 2.44, "mean_sound_speed_km_per_s": 2.75, "debye_temperature_K": 358, "minimum_lattice_thermal_conductivity_W_per_m_K": 1.1}, "structure": {"cell": {"a": 2.993, "c": 12.372}, "sites": [["Ag", "1a", 0, 0, 0], ["Au", "1d", "1/3", "2/3", 0.5], ["Ga", "2i", "2/3", "1/3", 0.2507], ["O", "2g", 0, 0, 0.1699], ["O", "2h", "1/3", "2/3", 0.3308]], "relaxed_in": "r²SCAN", "starting_structure": "a calculated one from the Open Quantum Materials Database"}, "ground_state": {"method": "r²SCAN", "program": "dft", "energy_above_hull_meV_per_atom": 4, "magnetic_order": "none"}, "notes_on_the_results": {"notes": ["The crystal is so anisotropic that its polycrystal's shear modulus, and what follows from that, is only a rough guide.", "A strain moves atoms by up to 0.07 Å, so a constant may depend on the strain's size. In one such metal, a shear constant was two fifths lower at a third of the strain, and in another it hardly changed."]}, "run_times": {"this_property": ["r²SCAN relaxation in a fixed cell for the elastic constants, 5 runs (8 atoms, 3,174 k-points): from 32 s (3 steps) to 3.7 min (7 steps) on 16 vCPUs (AMD EPYC), summing to 8.9 min.", "r²SCAN single point for the elastic constants (8 atoms, 3,174 k-points): 43 s on 4 vCPUs (AMD EPYC).", "Together these used 2.4 vCPU-hours."]}}